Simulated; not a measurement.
{"formula": "TiTeSe4", "space_group": "P2/m", "property": "band gap", "method": {"name": "HSE06, without phonons or spin–orbit coupling, but for the values that name the coupling", "program": "dft", "known_error": "In our tests on 27 semiconductors to which it gave under 1 eV, HSE06 missed the measured gap by 0.2 eV on average."}, "notes": ["The change that spin–orbit coupling makes to the gap is from HSE06 made self-consistent with it.", "In our tests on 16 gaps under 4 eV, HSE06 with the coupling was 0.2 eV narrower than measured on average, and it can be 1 eV narrower in an ionic crystal.", "Coordinates of k are in the reciprocal axes of the conventional cell."], "values": {"band_gap_eV": 0.53, "gap_type": "indirect", "valence_top_at": "zone-boundary point k = (0, 0, 0.5)", "conduction_bottom_at": "zone-boundary point k = (0, 0.5, 0)", "least_direct_gap_eV": 0.65, "least_direct_gap_at": "zone-boundary point k = (0, 0, 0.5)", "band_gap_with_spin_orbit_eV": 0.45, "least_direct_gap_with_spin_orbit_eV": 0.59}, "structure": {"cell": {"a": 6.051, "b": 3.739, "c": 6.671, "beta": 91.21}, "sites": [["Ti", "1a", 0, 0, 0], ["Te", "1f", 0, 0.5, 0.5], ["Se", "2m", 0.2588, 0, 0.3105], ["Se", "2n", 0.246, 0.5, 0.8522]], "relaxed_in": "r²SCAN+rVV10", "starting_structure": "a calculated one from the Alexandria database"}, "ground_state": {"method": "r²SCAN+rVV10", "program": "dft", "energy_above_hull_meV_per_atom": 27, "band_gap_eV": 0.24, "band_gap_with_spin_orbit_eV": 0.16, "magnetic_order": "none"}, "notes_on_the_results": {"notes": ["The coupling changes the ground state's gap by at most a third, and on average narrows its direct gaps by under a third of the least one, so the bands are taken not to be inverted by it."]}, "run_times": {"this_property": ["HSE06 single point with band energies, 4 runs (6 atoms): from 15 s (96 k-points, bands at 8 k-points) to 19 s (105 k-points, bands at 11 k-points) on 16 vCPUs, summing to 66 s.", "HSE06 single point, 2 runs (6 atoms): 15 s (105 k-points) and 17 s (96 k-points) on 16 vCPUs (AMD EPYC).", "HSE06+SOC single point with band energies, 3 runs (6 atoms, 105 k-points): from 1.7 min (bands at 1 k-point) to 2.1 min (bands at 2 k-points) on 16 vCPUs (AMD EPYC), summing to 6.0 min.", "Together these used 2.0 vCPU-hours."]}}